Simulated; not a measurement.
{"formula": "ScCo4Cu", "space_group": "F-43m", "property": "Bader charges", "method": {"name": "r²SCAN, with Bader's analysis of the density", "program": "our DFT code", "known_error": "In our tests on over 100 crystals, our DFT code's and VASP's mean charges of an element differed by 0.01 e in the median, and by about 0.3 e at most, in perchlorates, where our DFT code's match a calculation with all the electrons."}, "notes": ["A Bader charge is not an oxidation state: in a salt it's usually smaller, and in an alloy it also counts how the atoms share the space.", "Our own script averages the atoms' charges, and gives any maximum of the density on a bond between two like atoms of a non-metal or metalloid to those atoms.", "Electrons between the atoms, as in an electride, count as an atom's unless the density has a maximum there.", "The remaining notes are on the crystal's structure and ground state.", "r²SCAN puts the magnetic metals Cr, Fe and Co too low in energy beside many of their compounds, so one that has been made can seem unstable, most of all where that element is among its competing phases.", "r²SCAN can give a metal moments that are too large, or that the real one lacks, and can choose the wrong order."], "values": {"mean_charges_e": {"Sc": 1.55, "Co": -0.34, "Cu": -0.17}, "mean_basin_volumes_Å3": {"Sc": 10.1, "Co": 13.0, "Cu": 13.8}}, "structure": {"cell": {"a": 6.726}, "sites": [["Sc", "4a", 0, 0, 0], ["Co", "16e", 0.625, 0.625, 0.625], ["Cu", "4c", 0.25, 0.25, 0.25]], "relaxed_in": "r²SCAN", "starting_structure": "a calculated one from the Alexandria database"}, "ground_state": {"method": "r²SCAN", "program": "our DFT code", "energy_above_hull_meV_per_atom": 71, "magnetic_order": "ferromagnetic"}, "run_times": {"this_property": ["Our DFT code, r²SCAN single point with Bader charges (6 atoms, 11×11×11 k-mesh, spin-polarised): 37 s on 4 vCPUs (AMD EPYC)."]}}